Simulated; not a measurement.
{"formula": "YMn2AlC", "space_group": "Cmcm", "property": "magnetic ground state among collinear orders", "method": {"name": "r²SCAN", "program": "dft", "known_error": "On metals of V to Ni other than oxides and halides in our tests, it told rightly whether a magnet has a net moment or is an antiferromagnet in 82 of 96, made strong magnets' net moments 14% too large on average, and gave moments to 13 of 22 that have no magnetic order. Its competing phases and elements may have used any of our builds. Put on one zero, their energies agreed within 0.13 meV per atom in nine of ten, but about one magnetic run in fifty ended in another state."}, "notes": ["The moments are spins alone, and a site's is that within a sphere whose radius is about 0.4 of its atom's shortest bond.", "Plain r²SCAN's moments in the antiferromagnetic metals that we tested were about right where the measured ones are large, but 1 to 2 μB too high where those are about 2 μB or less. Plain r²SCAN also gives moments, small or large, to many metals that have no magnetic order."], "caution": "Some of these results are doubtful; see the notes after them.", "structure": {"cell": {"a": 3.842, "b": 10.968, "c": 7.275}, "sites": [["Y", "4c", 0, 0.456, 0.25], ["Mn", "8f", 0, 0.1642, 0.0617], ["Al", "4c", 0, 0.7364, 0.25], ["C", "4a", 0, 0, 0]], "relaxed_in": "r²SCAN", "starting_structure": "a calculated one from the Alexandria database"}, "values": {"magnetic_order": "antiferromagnetic", "kind_of_order_is_decided_in_this_method": true, "net_moment_μB_per_formula_unit": 0.0, "site_moments_μB": {"Y": [0.04, -0.04], "Mn": [2.44, -2.44], "Al": [0.05, -0.05], "C": [0.23, -0.23]}, "list_of_orders": [{"order": "the ground state's order (spins opposed in none of the Mn–Mn pairs at 2.81 Å, all at 2.86 Å and none at 3.69 Å)", "energy_meV_per_magnetic_atom": -80}, {"order": "spins opposed in none of the Mn–Mn pairs at 2.81 Å, all at 2.86 Å and all at 3.69 Å", "energy_meV_per_magnetic_atom": -63}, {"order": "spins opposed in half of the Mn–Mn pairs at 2.81 Å, half at 2.86 Å and half at 3.69 Å", "energy_meV_per_magnetic_atom": -13.8}, {"order": "spins opposed in none of the Mn–Mn pairs at 2.81 Å, half at 2.86 Å and none at 3.69 Å", "energy_meV_per_magnetic_atom": -10.1}, {"order": "parallel spins", "energy_meV_per_magnetic_atom": 0}, {"order": "spins opposed in all of the Mn–Mn pairs at 2.81 Å, all at 2.86 Å and none at 3.69 Å", "energy_meV_per_magnetic_atom": 10.1}]}, "ground_state": {"method": "r²SCAN", "program": "dft", "energy_above_hull_meV_per_atom": 75}, "notes_on_the_results": {"notes": ["By their coarse meshes of k-points, the list's energies can be several meV off.", "Spins are parallel out to 2.74 Å, and opposed in all of the Mn–Mn pairs at 2.83 Å and in none at 3.71 Å. The spins form alternating (100) layers, 1.9 Å apart.", "This is the lowest state found from 19 collinear starts. The list's distances and energies, per Mn, are from rougher runs with fewer k-points, on the structure relaxed from parallel spins. With the two compared states relaxed and with the full k-points, this state lies 99 meV per Mn below parallel spins. The list leaves out further states, from +12.5 up."]}}